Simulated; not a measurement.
{"formula": "Cu3NbO4", "space_group": "I-42m", "property": "electric field gradients and quadrupole couplings", "method": {"name": "r²SCAN", "program": "dft", "known_error": "In our tests on 74 crystals, 83 quadrupole couplings of various elements lay typically 10% from the measured ones, and within 25% four times in five, though small ones can be far off."}, "notes": ["The gradients are for atoms at rest. Vzz is the tensor's principal value of largest size. A coupling is the size of eQVzz/h, for the isotope's tabulated quadrupole moment Q (Stone, IAEA, INDC(NDS)-0833, 2021). A site's number counts its element's sites in the structure's order.", "The remaining notes are on the crystal's structure and ground state.", "r²SCAN binds monovalent Cu in oxides too weakly against divalent Cu and the metal, by about 0.1 eV for each Cu atom in our test against measurement. So it makes Cu₂O unstable against CuO and Cu, though the real one is stable.", "r²SCAN puts Cu's and Ag's filled d levels too high, so such a compound's gap is typically 0.8 to 1.5 eV too narrow, and can close."], "caution": "Some of these results are doubtful; see the notes after them.", "structure": {"cell": {"a": 4.65, "c": 9.142}, "sites": [["Cu", "2a", 0, 0, 0], ["Cu", "4d", 0, 0.5, 0.25], ["Nb", "2b", 0, 0, 0.5], ["O", "8i", 0.2347, 0.2347, 0.3816]], "relaxed_in": "r²SCAN", "starting_structure": "a calculated one from the Open Quantum Materials Database"}, "values": {"sites": {"Cu1": {"Vzz_1e21_V_per_m2": 3.79, "asymmetry": 0.0, "Vzz_axis": "along c", "isotope": "63Cu", "quadrupole_coupling_size_MHz": 20.1, "highest_NQR_line_MHz": 10.1}, "Cu2": {"Vzz_1e21_V_per_m2": -1.59, "asymmetry": 0.0, "Vzz_axis": "along c", "isotope": "63Cu", "quadrupole_coupling_size_MHz": 8.48, "highest_NQR_line_MHz": 4.24}, "Nb": {"Vzz_1e21_V_per_m2": 0.78, "asymmetry": 0.0, "isotope": "93Nb", "quadrupole_coupling_size_MHz": 6.05, "highest_NQR_line_MHz": 1.01}, "O": {"Vzz_1e21_V_per_m2": -1.16, "asymmetry": 0.04, "isotope": "17O", "quadrupole_coupling_size_MHz": 0.719, "highest_NQR_line_MHz": 0.216}}}, "ground_state": {"method": "r²SCAN", "program": "dft", "energy_above_hull_meV_per_atom": 206, "magnetic_order": "none"}, "notes_on_the_results": {"notes": ["By Löwdin's projections, Cu1's d orbitals hold 9.79 electrons, and dxy + dx²−y² − (dxz + dyz)/2 − dz² is +0.03, with z along the axis of Vzz; Cu2's d orbitals hold 9.78 electrons, and dxy + dx²−y² − (dxz + dyz)/2 − dz² is −0.02, with z along the axis of Vzz. These counts move charge from anions to cations, so they compare only between sites with like neighbours, and to about 0.03 electron. A positive imbalance makes Vzz more positive, but uneven p orbitals, which aren't counted, often outweigh it.", "At Nb and O, a coarser mesh of k-points may change the gradient by up to a quarter, or by 0.04 × 10²¹ V/m² where it is small."]}, "run_times": {"this_property": ["r²SCAN single point with electric field gradients (8 atoms, 3,888 k-points): 19 s on 16 vCPUs (AMD EPYC).", "r²SCAN single point with electric field gradients (8 atoms, 2,025 k-points): 34 s on 4 vCPUs (AMD EPYC).", "r²SCAN single point (8 atoms, 864 k-points): 25 s on 4 vCPUs (AMD EPYC).", "Together these used 9.0 vCPU-minutes."]}}